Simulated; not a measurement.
{"material": "amorphous Al₀.₉Sn₀.₁O₀.₉₄N₀.₄ on GaN", "family": "amorphous insulators on GaN and silicon carbide", "design": {"channel": "GaN", "host": "Al", "guest": "Sn", "share": 0.1, "nitrogen": 0.3}, "what": "one periodic stack of amorphous Al₀.₉Sn₀.₁O₀.₉₄N₀.₄ and GaN(0001), with two interfaces", "formula": "Al52Ga120Sn6H18N146O60", "method": "Quenched from the melt with the learned potential PET-MAD, and partly relaxed in r²SCAN with the channel's inner planes held. The barriers use this stack's line-up, HSE06 edges for the channel, and dielectric-dependent PBE0 edges for the vibrating glass. The channel is two mirrored halves, whose backs are capped with hydrogen and face each other across a gap.", "check_against_measurements": {"summary": "Barriers for holes were compared with 18 photoemission values from three groups, mostly of simple oxides on GaN. A change of insulator within one group's values was 0.63 eV off, against 1.03 eV for predicting no change, but among the metal oxides alone it was hardly better than predicting no change. Barriers for electrons failed the same check (1.6 eV off, no better than no change), and oxynitrides, the interface's own dipole and the other properties are unchecked.", "properties": {"barrier for holes": {"bar": "missed, with an error in a change of 0.63 eV, where 0.5 was allowed and predicting no change gives 1.03", "least_change_taken_as_resolved": "0.65 eV"}}, "failed": {"barrier for electrons": "an error in a change of 1.63 eV, against a bar of 0.50 and 1.60 for predicting no change"}}, "known_limit": "Against 12 measured cases on GaN and SiC, ten of this method's conduction edges were within about 0.8 eV, as often high as low. MgO's was about 3 eV too low, and that of an oxide of Al and Ti 1.5 eV too high. So a change in the barrier for electrons between insulators was no better than predicting none.", "caveats": ["By our own rule, a cell is partly crystallised if its cations' strongest Bragg peak is over half a perfect crystal's. Glassy ones have 0.15 to 0.4 of it, and some lie between.", "The hybrid's gaps of these glasses can miss those of real films by about 2 eV either way. Silica's is 9.9 eV against a measured 8.9 (Afanas'ev and Stesmans, 2000), and MgO's barriers on GaN are 2.3 eV for holes and 0.1 for electrons, against a measured 1.2 and 2.8 (Supardan and colleagues, 2019)."], "against_photoemission": "This very pair wasn't compared. In the check's Al₂O₃ on GaN, the insulator's conduction edge over the channel's valence edge is 0.13 eV above the median of 3 series of measurements (whose values span 0.8 eV), and the barrier for holes is within 0.1 eV of the median of 2 series of measurements (whose values span 0.8 eV). Nitrogen moves the valence edge, and this design may miss by another amount.", "quench_ps": 13.8, "partly_crystallised": false, "strongest_bragg_peak_of_the_cations": 0.138, "barriers_ev": {"electrons": 0.873, "holes": 0.368}, "r2scan_gap_at_one_k_point_ev": 1.379, "largest_force_left_ev_angstrom": 0.056, "structure_from_learned_potential": {"lattice_angstrom": [[9.567, 5.524, 0.0], [-9.567, 5.524, 0.0], [0.0, 0.0, 46.258]], "sites_fractional": [["Ga", 0.9958, 0.504, 0.6076], ["Ga", 0.167, 0.8332, 0.6051], ["Ga", 0.0057, 0.0034, 0.6057], ["Ga", 0.1669, 0.3374, 0.6035], ["Ga", 0.3342, 0.6664, 0.605], ["Ga", 0.3368, 0.1675, 0.6059], ["Ga", 0.4987, 0.5019, 0.6121], ["Ga", 0.675, 0.841, 0.6062], ["Ga", 0.5004, 0.9978, 0.6075], ["Ga", 0.6677, 0.3301, 0.6068], ["Ga", 0.8338, 0.6752, 0.6075], ["Ga", 0.8331, 0.1641, 0.6068], ["N", 0.164, 0.664, 0.5922], ["N", 0.3357, 0.0007, 0.5921], ["N", 0.1724, 0.1712, 0.5921], ["N", 0.3375, 0.5, 0.5924], ["N", 0.5036, 0.8352, 0.5921], ["N", 0.5028, 0.3383, 0.5952], ["N", 0.6638, 0.6654, 0.5943], ["N", 0.84, 0.004, 0.5914], ["N", 0.6673, 0.1643, 0.5927], ["N", 0.8289, 0.5032, 0.5937], ["N", 0.0007, 0.8347, 0.5917], ["N", 0.9959, 0.3365, 0.5932], ["Ga", 0.1659, 0.6656, 0.5502], ["Ga", 0.3343, 0.0, 0.5502], ["Ga", 0.1672, 0.1665, 0.55], ["Ga", 0.3353, 0.5005, 0.5504], ["Ga", 0.5007, 0.8342, 0.5504], ["Ga", 0.5004, 0.3352, 0.5515], ["Ga", 0.6658, 0.6658, 0.5514], ["Ga", 0.8338, 0.0001, 0.5499], ["Ga", 0.6666, 0.1659, 0.5505], ["Ga", 0.8327, 0.5008, 0.5509], ["Ga", 0.0, 0.8333, 0.55], ["Ga", 0.9985, 0.3336, 0.5505], ["N", 0.0, 0.5, 0.5366], ["N", 0.1667, 0.8333, 0.5366], ["N", 0.0, 0.0, 0.5366], ["N", 0.1667, 0.3333, 0.5366], ["N", 0.3333, 0.6667, 0.5366], ["N", 0.3333, 0.1667, 0.5366], ["N", 0.5, 0.5, 0.5366], ["N", 0.6667, 0.8333, 0.5366], ["N", 0.5, 0.0, 0.5366], ["N", 0.6667, 0.3333, 0.5366], ["N", 0.8333, 0.6667, 0.5366], ["N", 0.8333, 0.1667, 0.5366], ["Ga", 0.0, 0.5, 0.4943], ["Ga", 0.1667, 0.8333, 0.4943], ["Ga", 0.0, 0.0, 0.4943], ["Ga", 0.1667, 0.3333, 0.4943], ["Ga", 0.3333, 0.6667, 0.4943], ["Ga", 0.3333, 0.1667, 0.4943], ["Ga", 0.5, 0.5, 0.4943], ["Ga", 0.6667, 0.8333, 0.4943], ["Ga", 0.5, 0.0, 0.4943], ["Ga", 0.6667, 0.3333, 0.4943], ["Ga", 0.8333, 0.6667, 0.4943], ["Ga", 0.8333, 0.1667, 0.4943], ["N", 0.1667, 0.6667, 0.4804], ["N", 0.3333, 1.0, 0.4804], ["N", 0.1667, 0.1667, 0.4804], ["N", 0.3333, 0.5, 0.4804], ["N", 0.5, 0.8333, 0.4804], ["N", 0.5, 0.3333, 0.4804], ["N", 0.6667, 0.6667, 0.4804], ["N", 0.8333, 1.0, 0.4804], ["N", 0.6667, 0.1667, 0.4804], ["N", 0.8333, 0.5, 0.4804], ["N", 0.0, 0.8333, 0.4804], ["N", 1.0, 0.3333, 0.4804], ["Ga", 0.1667, 0.6667, 0.4381], ["Ga", 0.3333, 1.0, 0.4381], ["Ga", 0.1667, 0.1667, 0.4381], ["Ga", 0.3333, 0.5, 0.4381], ["Ga", 0.5, 0.8333, 0.4381], ["Ga", 0.5, 0.3333, 0.4381], ["Ga", 0.6667, 0.6667, 0.4381], ["Ga", 0.8333, 1.0, 0.4381], ["Ga", 0.6667, 0.1667, 0.4381], ["Ga", 0.8333, 0.5, 0.4381], ["Ga", 0.0, 0.8333, 0.4381], ["Ga", 1.0, 0.3333, 0.4381], ["N", 0.0, 0.5, 0.4243], ["N", 0.1667, 0.8333, 0.4243], ["N", 0.0, 0.0, 0.4243], ["N", 0.1667, 0.3333, 0.4243], ["N", 0.3333, 0.6667, 0.4243], ["N", 0.3333, 0.1667, 0.4243], ["N", 0.5, 0.5, 0.4243], ["N", 0.6667, 0.8333, 0.4243], ["N", 0.5, 0.0, 0.4243], ["N", 0.6667, 0.3333, 0.4243], ["N", 0.8333, 0.6667, 0.4243], ["N", 0.8333, 0.1667, 0.4243], ["Ga", 0.0, 0.5, 0.382], ["Ga", 0.1667, 0.8333, 0.382], ["Ga", 0.0, 0.0, 0.382], ["Ga", 0.1667, 0.3333, 0.382], ["Ga", 0.3333, 0.6667, 0.382], ["Ga", 0.3333, 0.1667, 0.382], ["Ga", 0.5, 0.5, 0.382], ["Ga", 0.6667, 0.8333, 0.382], ["Ga", 0.5, 0.0, 0.382], ["Ga", 0.6667, 0.3333, 0.382], ["Ga", 0.8333, 0.6667, 0.382], ["Ga", 0.8333, 0.1667, 0.382], ["N", 0.1667, 0.6667, 0.3681], ["N", 0.3333, 1.0, 0.3681], ["N", 0.1667, 0.1667, 0.3681], ["N", 0.3333, 0.5, 0.3681], ["N", 0.5, 0.8333, 0.3681], ["N", 0.5, 0.3333, 0.3681], ["N", 0.6667, 0.6667, 0.3681], ["N", 0.8333, 1.0, 0.3681], ["N", 0.6667, 0.1667, 0.3681], ["N", 0.8333, 0.5, 0.3681], ["N", 0.0, 0.8333, 0.3681], ["N", 1.0, 0.3333, 0.3681], ["H", 0.3333, 1.0, 0.3461], ["H", 0.1667, 0.1667, 0.3461], ["H", 0.3333, 0.5, 0.3461], ["H", 0.5, 0.8333, 0.3461], ["H", 0.6667, 0.6667, 0.3461], ["H", 0.6667, 0.1667, 0.3461], ["H", 0.8333, 0.5, 0.3461], ["H", 0.0, 0.8333, 0.3461], ["H", 1.0, 0.3333, 0.3461], ["Ga", 0.0057, 0.4991, 0.0005], ["Ga", 0.1702, 0.8335, 0.0035], ["Ga", 0.0054, 0.9974, 0.0027], ["Ga", 0.1715, 0.3358, 0.0015], ["Ga", 0.3379, 0.6666, 0.9963], ["Ga", 0.3392, 0.1668, 0.0002], ["Ga", 0.5034, 0.4897, 0.9987], ["Ga", 0.6643, 0.8277, 0.9972], ["Ga", 0.5012, 0.0036, 0.9991], ["Ga", 0.677, 0.3328, 0.9963], ["Ga", 0.841, 0.6716, 0.004], ["Ga", 0.8392, 0.1641, 0.9981], ["N", 0.1732, 0.6649, 0.0138], ["N", 0.3366, 0.9997, 0.0152], ["N", 0.1716, 0.1691, 0.0143], ["N", 0.3418, 0.5031, 0.0123], ["N", 0.5022, 0.8339, 0.0113], ["N", 0.5112, 0.3327, 0.0141], ["N", 0.666, 0.6644, 0.0131], ["N", 0.8319, 0.9918, 0.0127], ["N", 0.6717, 0.1646, 0.0127], ["N", 0.8388, 0.5009, 0.0132], ["N", 0.0063, 0.8345, 0.0168], ["N", 0.0025, 0.3319, 0.0145], ["Ga", 0.1678, 0.6657, 0.0561], ["Ga", 0.3347, 0.001, 0.0567], ["Ga", 0.1681, 0.1673, 0.0564], ["Ga", 0.3352, 0.5012, 0.0554], ["Ga", 0.5, 0.8334, 0.0549], ["Ga", 0.5024, 0.3338, 0.0557], ["Ga", 0.6654, 0.6666, 0.0558], ["Ga", 0.832, 0.9986, 0.0555], ["Ga", 0.6674, 0.1668, 0.0551], ["Ga", 0.8333, 0.4983, 0.0559], ["Ga", 0.0011, 0.8338, 0.058], ["Ga", 0.9998, 0.3325, 0.0563], ["N", 0.0, 0.5, 0.07], ["N", 0.1667, 0.8333, 0.07], ["N", 0.0, 0.0, 0.07], ["N", 0.1667, 0.3333, 0.07], ["N", 0.3333, 0.6667, 0.07], ["N", 0.3333, 0.1667, 0.07], ["N", 0.5, 0.5, 0.07], ["N", 0.6667, 0.8333, 0.07], ["N", 0.5, 0.0, 0.07], ["N", 0.6667, 0.3333, 0.07], ["N", 0.8333, 0.6667, 0.07], ["N", 0.8333, 0.1667, 0.07], ["Ga", 0.0, 0.5, 0.1123], ["Ga", 0.1667, 0.8333, 0.1123], ["Ga", 0.0, 0.0, 0.1123], ["Ga", 0.1667, 0.3333, 0.1123], ["Ga", 0.3333, 0.6667, 0.1123], ["Ga", 0.3333, 0.1667, 0.1123], ["Ga", 0.5, 0.5, 0.1123], ["Ga", 0.6667, 0.8333, 0.1123], ["Ga", 0.5, 0.0, 0.1123], ["Ga", 0.6667, 0.3333, 0.1123], ["Ga", 0.8333, 0.6667, 0.1123], ["Ga", 0.8333, 0.1667, 0.1123], ["N", 0.1667, 0.6667, 0.1261], ["N", 0.3333, 1.0, 0.1261], ["N", 0.1667, 0.1667, 0.1261], ["N", 0.3333, 0.5, 0.1261], ["N", 0.5, 0.8333, 0.1261], ["N", 0.5, 0.3333, 0.1261], ["N", 0.6667, 0.6667, 0.1261], ["N", 0.8333, 1.0, 0.1261], ["N", 0.6667, 0.1667, 0.1261], ["N", 0.8333, 0.5, 0.1261], ["N", 0.0, 0.8333, 0.1261], ["N", 1.0, 0.3333, 0.1261], ["Ga", 0.1667, 0.6667, 0.1684], ["Ga", 0.3333, 1.0, 0.1684], ["Ga", 0.1667, 0.1667, 0.1684], ["Ga", 0.3333, 0.5, 0.1684], ["Ga", 0.5, 0.8333, 0.1684], ["Ga", 0.5, 0.3333, 0.1684], ["Ga", 0.6667, 0.6667, 0.1684], ["Ga", 0.8333, 1.0, 0.1684], ["Ga", 0.6667, 0.1667, 0.1684], ["Ga", 0.8333, 0.5, 0.1684], ["Ga", 0.0, 0.8333, 0.1684], ["Ga", 1.0, 0.3333, 0.1684], ["N", 0.0, 0.5, 0.1823], ["N", 0.1667, 0.8333, 0.1823], ["N", 0.0, 0.0, 0.1823], ["N", 0.1667, 0.3333, 0.1823], ["N", 0.3333, 0.6667, 0.1823], ["N", 0.3333, 0.1667, 0.1823], ["N", 0.5, 0.5, 0.1823], ["N", 0.6667, 0.8333, 0.1823], ["N", 0.5, 0.0, 0.1823], ["N", 0.6667, 0.3333, 0.1823], ["N", 0.8333, 0.6667, 0.1823], ["N", 0.8333, 0.1667, 0.1823], ["Ga", 0.0, 0.5, 0.2246], ["Ga", 0.1667, 0.8333, 0.2246], ["Ga", 0.0, 0.0, 0.2246], ["Ga", 0.1667, 0.3333, 0.2246], ["Ga", 0.3333, 0.6667, 0.2246], ["Ga", 0.3333, 0.1667, 0.2246], ["Ga", 0.5, 0.5, 0.2246], ["Ga", 0.6667, 0.8333, 0.2246], ["Ga", 0.5, 0.0, 0.2246], ["Ga", 0.6667, 0.3333, 0.2246], ["Ga", 0.8333, 0.6667, 0.2246], ["Ga", 0.8333, 0.1667, 0.2246], ["N", 0.1667, 0.6667, 0.2384], ["N", 0.3333, 1.0, 0.2384], ["N", 0.1667, 0.1667, 0.2384], ["N", 0.3333, 0.5, 0.2384], ["N", 0.5, 0.8333, 0.2384], ["N", 0.5, 0.3333, 0.2384], ["N", 0.6667, 0.6667, 0.2384], ["N", 0.8333, 1.0, 0.2384], ["N", 0.6667, 0.1667, 0.2384], ["N", 0.8333, 0.5, 0.2384], ["N", 0.0, 0.8333, 0.2384], ["N", 1.0, 0.3333, 0.2384], ["H", 0.3333, 1.0, 0.2605], ["H", 0.1667, 0.1667, 0.2605], ["H", 0.3333, 0.5, 0.2605], ["H", 0.5, 0.8333, 0.2605], ["H", 0.6667, 0.6667, 0.2605], ["H", 0.6667, 0.1667, 0.2605], ["H", 0.8333, 0.5, 0.2605], ["H", 0.0, 0.8333, 0.2605], ["H", 1.0, 0.3333, 0.2605], ["Al", 0.8774, 0.4827, 0.9368], ["N", 0.6906, 0.4945, 0.8178], ["O", 0.1717, 0.3482, 0.9609], ["O", 0.4929, 0.1724, 0.7007], ["Al", 0.4457, 0.425, 0.7814], ["Al", 0.3245, 0.8169, 0.6596], ["O", 0.2868, 0.8601, 0.9108], ["N", 0.0027, 0.0028, 0.8429], ["Al", 0.1471, 0.3351, 0.8792], ["O", 0.7035, 0.5874, 0.915], ["Al", 0.1771, 0.6034, 0.8446], ["O", 0.4401, 0.5256, 0.9082], ["Al", 0.5056, 0.1841, 0.9432], ["O", 0.0833, 0.1747, 0.904], ["O", 0.215, 0.1521, 0.7393], ["O", 0.9831, 0.7039, 0.7004], ["Sn", 0.0827, 0.6639, 0.7856], ["O", 0.7945, 0.6269, 0.7531], ["O", 0.168, 0.9793, 0.6971], ["N", 0.0284, 0.8966, 0.9069], ["Al", 0.567, 0.4894, 0.6882], ["Al", 0.313, 0.8416, 0.9468], ["Al", 0.6488, 0.0873, 0.7899], ["Al", 0.7744, 0.2187, 0.9343], ["Al", 0.6554, 0.9878, 0.6656], ["O", 0.4234, 0.3857, 0.712], ["O", 0.6575, 0.6488, 0.7116], ["N", 0.4885, 0.2566, 0.9086], ["O", 0.1632, 0.8313, 0.9633], ["O", 0.3933, 0.4169, 0.8176], ["O", 0.3716, 0.1863, 0.9625], ["O", 0.4661, 0.0011, 0.9586], ["N", 0.4724, 0.9299, 0.7932], ["N", 0.8932, 0.9521, 0.7029], ["O", 0.8398, 0.1411, 0.6473], ["Al", 0.2411, 0.4469, 0.8119], ["O", 0.787, 0.7961, 0.8135], ["O", 0.9584, 0.6523, 0.923], ["Al", 0.1431, 0.8338, 0.8842], ["O", 0.6246, 0.7658, 0.9541], ["Al", 0.3262, 0.2502, 0.8336], ["O", 0.4328, 0.66, 0.742], ["N", 0.1672, 0.8324, 0.6465], ["N", 0.1801, 0.8099, 0.7544], ["N", 0.2415, 0.6206, 0.8031], ["O", 0.5173, 0.8015, 0.6884], ["Al", 0.9026, 0.1043, 0.8404], ["N", 0.4945, 0.989, 0.6496], ["N", 0.251, 0.4915, 0.8532], ["Sn", 0.7966, 0.032, 0.7301], ["Sn", 0.4475, 0.7431, 0.7828], ["Al", 0.6393, 0.6265, 0.819], ["O", 0.5596, 0.6171, 0.7832], ["O", 0.4499, 0.9045, 0.7336], ["N", 0.8603, 0.1554, 0.9582], ["O", 0.4714, 0.2426, 0.8461], ["O", 0.0928, 0.2186, 0.6931], ["Al", 0.413, 0.5885, 0.873], ["O", 0.9769, 0.7221, 0.8655], ["Sn", 0.7387, 0.441, 0.7787], ["Al", 0.5602, 0.0874, 0.7253], ["N", 0.7203, 0.4695, 0.6905], ["Al", 0.1441, 0.2054, 0.7707], ["N", 0.2849, 0.3964, 0.7658], ["N", 0.9331, 0.4546, 0.7756], ["O", 0.9066, 0.3454, 0.6915], ["Al", 0.5229, 0.7074, 0.6591], ["O", 0.1491, 0.3421, 0.6438], ["Al", 0.1647, 0.4939, 0.9428], ["Al", 0.6649, 0.1001, 0.8752], ["Al", 0.4732, 0.6902, 0.9293], ["O", 0.7321, 0.2695, 0.8589], ["O", 0.9981, 0.5037, 0.846], ["Al", 0.3632, 0.9389, 0.7631], ["O", 0.6964, 0.1337, 0.7523], ["N", 0.6917, 0.8534, 0.6473], ["O", 0.4858, 0.0231, 0.8688], ["Al", 0.151, 0.8233, 0.7158], ["Al", 0.8076, 0.6141, 0.7146], ["N", 0.4953, 0.7691, 0.892], ["Al", 0.6715, 0.6976, 0.7493], ["Al", 0.0956, 0.9907, 0.8088], ["N", 0.3394, 0.6656, 0.6456], ["O", 0.0849, 0.2903, 0.8038], ["O", 0.9515, 0.5234, 0.6473], ["O", 0.8644, 0.7261, 0.6486], ["Al", 0.3932, 0.8534, 0.8828], ["O", 0.2596, 0.7783, 0.6956], ["N", 0.8157, 0.1012, 0.804], ["O", 0.9696, 0.2525, 0.8638], ["Al", 0.0233, 0.8352, 0.9438], ["Al", 0.6567, 0.8188, 0.8687], ["Al", 0.8072, 0.3949, 0.6711], ["O", 0.2287, 0.2406, 0.8637], ["N", 0.2505, 0.5143, 0.7022], ["Al", 0.6946, 0.6537, 0.9491], ["Al", 0.0125, 0.1781, 0.6589], ["Al", 0.9102, 0.3739, 0.871], ["O", 0.0065, 0.0189, 0.7799], ["O", 0.8578, 0.7223, 0.965], ["Al", 0.5247, 0.4296, 0.9196], ["N", 0.3243, 0.673, 0.9532], ["O", 0.0467, 0.8085, 0.8109], ["Al", 0.8578, 0.8781, 0.6649], ["Al", 0.9387, 0.2776, 0.7842], ["O", 0.6826, 0.0708, 0.6996], ["O", 0.5405, 0.3705, 0.76], ["O", 0.1496, 0.4482, 0.9072], ["O", 0.7338, 0.9974, 0.86], ["Al", 0.9125, 0.8037, 0.8415], ["N", 0.4761, 0.5189, 0.6555], ["Sn", 0.0541, 0.3601, 0.7156], ["N", 0.9823, 0.2163, 0.7483], ["O", 0.872, 0.368, 0.9093], ["Al", 0.1776, 0.9994, 0.6588], ["O", 0.2499, 0.149, 0.8022], ["O", 0.3432, 0.1432, 0.6471], ["N", 0.7089, 0.8712, 0.7597], ["O", 0.7815, 0.7677, 0.8715], ["O", 0.5471, 0.6704, 0.8449], ["N", 0.0269, 0.0223, 0.6468], ["O", 0.6569, 0.2455, 0.8009], ["Al", 0.4097, 0.2325, 0.7319], ["Al", 0.4188, 0.1387, 0.8782], ["O", 0.2408, 0.0141, 0.8713], ["Al", 0.4995, 0.1531, 0.6629], ["O", 0.4373, 0.1094, 0.7511], ["Al", 0.9965, 0.6904, 0.6615], ["Al", 0.282, 0.4891, 0.6631], ["Al", 0.8735, 0.7143, 0.8963], ["Sn", 0.0284, 0.1547, 0.9437], ["Al", 0.6448, 0.3228, 0.8337], ["Al", 0.8283, 0.9449, 0.7903], ["Al", 0.1045, 0.0556, 0.8797], ["Al", 0.0835, 0.0709, 0.7122], ["O", 0.2402, 0.7624, 0.8622], ["O", 0.0353, 0.9967, 0.963], ["O", 0.5456, 0.4926, 0.9588], ["N", 0.7039, 0.3222, 0.9553], ["O", 0.661, 0.287, 0.6468], ["O", 0.6606, 0.0919, 0.9119], ["Al", 0.3454, 0.4751, 0.7306], ["O", 0.0164, 0.4946, 0.9599], ["Al", 0.3852, 0.7454, 0.7143]]}, "structure_after_r2scan": {"lattice_angstrom": [[9.567, 5.524, 0.0], [-9.567, 5.524, 0.0], [0.0, 0.0, 46.258]], "sites_fractional": [["Ga", 0.9913, 0.5032, 0.6077], ["Ga", 0.1619, 0.8325, 0.6053], ["Ga", 0.001, 0.003, 0.6059], ["Ga", 0.1626, 0.3366, 0.6038], ["Ga", 0.3295, 0.6652, 0.6053], ["Ga", 0.3322, 0.1665, 0.6059], ["Ga", 0.4937, 0.5011, 0.6119], ["Ga", 0.6702, 0.8406, 0.6062], ["Ga", 0.4957, 0.9969, 0.6076], ["Ga", 0.6638, 0.3293, 0.6069], ["Ga", 0.8293, 0.6747, 0.6075], ["Ga", 0.829, 0.1634, 0.6071], ["N", 0.1599, 0.6636, 0.5924], ["N", 0.3313, 0.9999, 0.5921], ["N", 0.1684, 0.1708, 0.5922], ["N", 0.3332, 0.4992, 0.5924], ["N", 0.4991, 0.8342, 0.5922], ["N", 0.4988, 0.337, 0.5952], ["N", 0.6598, 0.6651, 0.5943], ["N", 0.836, 0.0034, 0.5914], ["N", 0.6636, 0.1636, 0.5928], ["N", 0.825, 0.5026, 0.5936], ["N", 0.9964, 0.8344, 0.5917], ["N", 0.9922, 0.3362, 0.5933], ["Ga", 0.1655, 0.6659, 0.5504], ["Ga", 0.3337, 0.9998, 0.5503], ["Ga", 0.1669, 0.1667, 0.5501], ["Ga", 0.3348, 0.5003, 0.5505], ["Ga", 0.5003, 0.8341, 0.5505], ["Ga", 0.5, 0.335, 0.5515], ["Ga", 0.6652, 0.6658, 0.5514], ["Ga", 0.8337, 0.0004, 0.55], ["Ga", 0.6662, 0.1656, 0.5507], ["Ga", 0.8322, 0.5007, 0.5509], ["Ga", 0.9993, 0.8333, 0.5501], ["Ga", 0.9979, 0.3338, 0.5506], ["N", 0.0, 0.5, 0.5366], ["N", 0.1667, 0.8333, 0.5366], ["N", 0.0, 0.0, 0.5366], ["N", 0.1667, 0.3333, 0.5366], ["N", 0.3333, 0.6667, 0.5366], ["N", 0.3333, 0.1667, 0.5366], ["N", 0.5, 0.5, 0.5366], ["N", 0.6667, 0.8333, 0.5366], ["N", 0.5, 0.0, 0.5366], ["N", 0.6667, 0.3333, 0.5366], ["N", 0.8333, 0.6667, 0.5366], ["N", 0.8333, 0.1667, 0.5366], ["Ga", 0.0, 0.5, 0.4943], ["Ga", 0.1667, 0.8333, 0.4943], ["Ga", 0.0, 0.0, 0.4943], ["Ga", 0.1667, 0.3333, 0.4943], ["Ga", 0.3333, 0.6667, 0.4943], ["Ga", 0.3333, 0.1667, 0.4943], ["Ga", 0.5, 0.5, 0.4943], ["Ga", 0.6667, 0.8333, 0.4943], ["Ga", 0.5, 0.0, 0.4943], ["Ga", 0.6667, 0.3333, 0.4943], ["Ga", 0.8333, 0.6667, 0.4943], ["Ga", 0.8333, 0.1667, 0.4943], ["N", 0.1667, 0.6667, 0.4804], ["N", 0.3333, 1.0, 0.4804], ["N", 0.1667, 0.1667, 0.4804], ["N", 0.3333, 0.5, 0.4804], ["N", 0.5, 0.8333, 0.4804], ["N", 0.5, 0.3333, 0.4804], ["N", 0.6667, 0.6667, 0.4804], ["N", 0.8333, 1.0, 0.4804], ["N", 0.6667, 0.1667, 0.4804], ["N", 0.8333, 0.5, 0.4804], ["N", 0.0, 0.8333, 0.4804], ["N", 1.0, 0.3333, 0.4804], ["Ga", 0.1667, 0.6667, 0.4381], ["Ga", 0.3333, 1.0, 0.4381], ["Ga", 0.1667, 0.1667, 0.4381], ["Ga", 0.3333, 0.5, 0.4381], ["Ga", 0.5, 0.8333, 0.4381], ["Ga", 0.5, 0.3333, 0.4381], ["Ga", 0.6667, 0.6667, 0.4381], ["Ga", 0.8333, 1.0, 0.4381], ["Ga", 0.6667, 0.1667, 0.4381], ["Ga", 0.8333, 0.5, 0.4381], ["Ga", 0.0, 0.8333, 0.4381], ["Ga", 1.0, 0.3333, 0.4381], ["N", 0.0, 0.5, 0.4243], ["N", 0.1667, 0.8333, 0.4243], ["N", 0.0, 0.0, 0.4243], ["N", 0.1667, 0.3333, 0.4243], ["N", 0.3333, 0.6667, 0.4243], ["N", 0.3333, 0.1667, 0.4243], ["N", 0.5, 0.5, 0.4243], ["N", 0.6667, 0.8333, 0.4243], ["N", 0.5, 0.0, 0.4243], ["N", 0.6667, 0.3333, 0.4243], ["N", 0.8333, 0.6667, 0.4243], ["N", 0.8333, 0.1667, 0.4243], ["Ga", 0.0, 0.5, 0.382], ["Ga", 0.1667, 0.8333, 0.382], ["Ga", 0.0, 0.0, 0.382], ["Ga", 0.1667, 0.3333, 0.382], ["Ga", 0.3333, 0.6667, 0.382], ["Ga", 0.3333, 0.1667, 0.382], ["Ga", 0.5, 0.5, 0.382], ["Ga", 0.6667, 0.8333, 0.382], ["Ga", 0.5, 0.0, 0.382], ["Ga", 0.6667, 0.3333, 0.382], ["Ga", 0.8333, 0.6667, 0.382], ["Ga", 0.8333, 0.1667, 0.382], ["N", 0.1667, 0.6667, 0.3681], ["N", 0.3333, 1.0, 0.3681], ["N", 0.1667, 0.1667, 0.3681], ["N", 0.3333, 0.5, 0.3681], ["N", 0.5, 0.8333, 0.3681], ["N", 0.5, 0.3333, 0.3681], ["N", 0.6667, 0.6667, 0.3681], ["N", 0.8333, 1.0, 0.3681], ["N", 0.6667, 0.1667, 0.3681], ["N", 0.8333, 0.5, 0.3681], ["N", 0.0, 0.8333, 0.3681], ["N", 1.0, 0.3333, 0.3681], ["H", 0.3333, 1.0, 0.3461], ["H", 0.1667, 0.1667, 0.3461], ["H", 0.3333, 0.5, 0.3461], ["H", 0.5, 0.8333, 0.3461], ["H", 0.6667, 0.6667, 0.3461], ["H", 0.6667, 0.1667, 0.3461], ["H", 0.8333, 0.5, 0.3461], ["H", 0.0, 0.8333, 0.3461], ["H", 1.0, 0.3333, 0.3461], ["Ga", 0.0036, 0.4987, 0.0003], ["Ga", 0.1681, 0.8331, 0.0035], ["Ga", 0.0044, 0.9978, 0.0027], ["Ga", 0.1701, 0.3352, 0.0015], ["Ga", 0.3362, 0.6668, 0.9964], ["Ga", 0.3378, 0.1665, 0.0004], ["Ga", 0.5018, 0.4893, 0.999], ["Ga", 0.6629, 0.8281, 0.9973], ["Ga", 0.4994, 0.0031, 0.9988], ["Ga", 0.675, 0.3324, 0.9961], ["Ga", 0.8392, 0.6719, 0.004], ["Ga", 0.837, 0.1637, 0.998], ["N", 0.1714, 0.6646, 0.0138], ["N", 0.335, 0.999, 0.0153], ["N", 0.1707, 0.1693, 0.0144], ["N", 0.3404, 0.503, 0.0123], ["N", 0.501, 0.834, 0.0114], ["N", 0.5099, 0.3327, 0.0142], ["N", 0.6644, 0.6644, 0.0132], ["N", 0.8311, 0.9922, 0.0128], ["N", 0.67, 0.1643, 0.0126], ["N", 0.8374, 0.5012, 0.013], ["N", 0.0047, 0.8346, 0.0168], ["N", 0.0012, 0.3319, 0.0144], ["Ga", 0.1676, 0.6657, 0.0559], ["Ga", 0.3344, 0.0008, 0.0566], ["Ga", 0.1681, 0.1676, 0.0564], ["Ga", 0.3349, 0.5013, 0.0553], ["Ga", 0.5, 0.8337, 0.0549], ["Ga", 0.5022, 0.3336, 0.0557], ["Ga", 0.6651, 0.6665, 0.0558], ["Ga", 0.8319, 0.9988, 0.0554], ["Ga", 0.667, 0.1667, 0.055], ["Ga", 0.833, 0.4985, 0.0557], ["Ga", 0.001, 0.8339, 0.0579], ["Ga", 0.9995, 0.3327, 0.0561], ["N", 0.0, 0.5, 0.07], ["N", 0.1667, 0.8333, 0.07], ["N", 0.0, 0.0, 0.07], ["N", 0.1667, 0.3333, 0.07], ["N", 0.3333, 0.6667, 0.07], ["N", 0.3333, 0.1667, 0.07], ["N", 0.5, 0.5, 0.07], ["N", 0.6667, 0.8333, 0.07], ["N", 0.5, 0.0, 0.07], ["N", 0.6667, 0.3333, 0.07], ["N", 0.8333, 0.6667, 0.07], ["N", 0.8333, 0.1667, 0.07], ["Ga", 0.0, 0.5, 0.1123], ["Ga", 0.1667, 0.8333, 0.1123], ["Ga", 0.0, 0.0, 0.1123], ["Ga", 0.1667, 0.3333, 0.1123], ["Ga", 0.3333, 0.6667, 0.1123], ["Ga", 0.3333, 0.1667, 0.1123], ["Ga", 0.5, 0.5, 0.1123], ["Ga", 0.6667, 0.8333, 0.1123], ["Ga", 0.5, 0.0, 0.1123], ["Ga", 0.6667, 0.3333, 0.1123], ["Ga", 0.8333, 0.6667, 0.1123], ["Ga", 0.8333, 0.1667, 0.1123], ["N", 0.1667, 0.6667, 0.1261], ["N", 0.3333, 1.0, 0.1261], ["N", 0.1667, 0.1667, 0.1261], ["N", 0.3333, 0.5, 0.1261], ["N", 0.5, 0.8333, 0.1261], ["N", 0.5, 0.3333, 0.1261], ["N", 0.6667, 0.6667, 0.1261], ["N", 0.8333, 1.0, 0.1261], ["N", 0.6667, 0.1667, 0.1261], ["N", 0.8333, 0.5, 0.1261], ["N", 0.0, 0.8333, 0.1261], ["N", 1.0, 0.3333, 0.1261], ["Ga", 0.1667, 0.6667, 0.1684], ["Ga", 0.3333, 1.0, 0.1684], ["Ga", 0.1667, 0.1667, 0.1684], ["Ga", 0.3333, 0.5, 0.1684], ["Ga", 0.5, 0.8333, 0.1684], ["Ga", 0.5, 0.3333, 0.1684], ["Ga", 0.6667, 0.6667, 0.1684], ["Ga", 0.8333, 1.0, 0.1684], ["Ga", 0.6667, 0.1667, 0.1684], ["Ga", 0.8333, 0.5, 0.1684], ["Ga", 0.0, 0.8333, 0.1684], ["Ga", 1.0, 0.3333, 0.1684], ["N", 0.0, 0.5, 0.1823], ["N", 0.1667, 0.8333, 0.1823], ["N", 0.0, 0.0, 0.1823], ["N", 0.1667, 0.3333, 0.1823], ["N", 0.3333, 0.6667, 0.1823], ["N", 0.3333, 0.1667, 0.1823], ["N", 0.5, 0.5, 0.1823], ["N", 0.6667, 0.8333, 0.1823], ["N", 0.5, 0.0, 0.1823], ["N", 0.6667, 0.3333, 0.1823], ["N", 0.8333, 0.6667, 0.1823], ["N", 0.8333, 0.1667, 0.1823], ["Ga", 0.0, 0.5, 0.2246], ["Ga", 0.1667, 0.8333, 0.2246], ["Ga", 0.0, 0.0, 0.2246], ["Ga", 0.1667, 0.3333, 0.2246], ["Ga", 0.3333, 0.6667, 0.2246], ["Ga", 0.3333, 0.1667, 0.2246], ["Ga", 0.5, 0.5, 0.2246], ["Ga", 0.6667, 0.8333, 0.2246], ["Ga", 0.5, 0.0, 0.2246], ["Ga", 0.6667, 0.3333, 0.2246], ["Ga", 0.8333, 0.6667, 0.2246], ["Ga", 0.8333, 0.1667, 0.2246], ["N", 0.1667, 0.6667, 0.2384], ["N", 0.3333, 1.0, 0.2384], ["N", 0.1667, 0.1667, 0.2384], ["N", 0.3333, 0.5, 0.2384], ["N", 0.5, 0.8333, 0.2384], ["N", 0.5, 0.3333, 0.2384], ["N", 0.6667, 0.6667, 0.2384], ["N", 0.8333, 1.0, 0.2384], ["N", 0.6667, 0.1667, 0.2384], ["N", 0.8333, 0.5, 0.2384], ["N", 0.0, 0.8333, 0.2384], ["N", 1.0, 0.3333, 0.2384], ["H", 0.3333, 1.0, 0.2605], ["H", 0.1667, 0.1667, 0.2605], ["H", 0.3333, 0.5, 0.2605], ["H", 0.5, 0.8333, 0.2605], ["H", 0.6667, 0.6667, 0.2605], ["H", 0.6667, 0.1667, 0.2605], ["H", 0.8333, 0.5, 0.2605], ["H", 0.0, 0.8333, 0.2605], ["H", 1.0, 0.3333, 0.2605], ["Al", 0.8743, 0.4837, 0.9363], ["N", 0.6767, 0.4935, 0.8179], ["O", 0.168, 0.3474, 0.9609], ["O", 0.4806, 0.1677, 0.7007], ["Al", 0.4338, 0.4246, 0.7819], ["Al", 0.3143, 0.8147, 0.6597], ["O", 0.2761, 0.8598, 0.911], ["N", 0.9917, 0.0045, 0.8426], ["Al", 0.1347, 0.3356, 0.8789], ["O", 0.697, 0.588, 0.915], ["Al", 0.1665, 0.6049, 0.8445], ["O", 0.4346, 0.5285, 0.9083], ["Al", 0.5018, 0.1853, 0.9428], ["O", 0.0619, 0.171, 0.9032], ["O", 0.2045, 0.1529, 0.7394], ["O", 0.9734, 0.7022, 0.7007], ["Sn", 0.0711, 0.6626, 0.786], ["O", 0.7734, 0.6229, 0.7526], ["O", 0.1569, 0.9773, 0.6974], ["N", 0.0191, 0.8981, 0.9071], ["Al", 0.5594, 0.4865, 0.6878], ["Al", 0.3071, 0.8413, 0.9468], ["Al", 0.6368, 0.0875, 0.7901], ["Al", 0.7708, 0.2194, 0.9342], ["Al", 0.6398, 0.9794, 0.6668], ["O", 0.4156, 0.3834, 0.7117], ["O", 0.6503, 0.6505, 0.7096], ["N", 0.4801, 0.2579, 0.9087], ["O", 0.157, 0.8299, 0.9634], ["O", 0.3787, 0.4163, 0.8177], ["O", 0.3686, 0.1857, 0.9627], ["O", 0.461, 0.9996, 0.9587], ["N", 0.4612, 0.9284, 0.794], ["N", 0.8847, 0.9594, 0.7022], ["O", 0.8352, 0.1418, 0.6473], ["Al", 0.2298, 0.4487, 0.8119], ["O", 0.7747, 0.7968, 0.8139], ["O", 0.9519, 0.6535, 0.9228], ["Al", 0.1321, 0.8344, 0.8843], ["O", 0.6197, 0.7658, 0.954], ["Al", 0.3125, 0.2505, 0.8337], ["O", 0.4405, 0.6592, 0.7408], ["N", 0.1576, 0.8303, 0.6467], ["N", 0.1692, 0.8045, 0.7543], ["N", 0.2311, 0.621, 0.8026], ["O", 0.5098, 0.8016, 0.6882], ["Al", 0.8888, 0.1031, 0.8403], ["N", 0.4844, 0.9863, 0.6497], ["N", 0.2391, 0.4923, 0.8531], ["Sn", 0.7861, 0.034, 0.7305], ["Sn", 0.4429, 0.7452, 0.7826], ["Al", 0.6277, 0.6272, 0.8192], ["O", 0.547, 0.6172, 0.7838], ["O", 0.4389, 0.8962, 0.7346], ["N", 0.8556, 0.1545, 0.958], ["O", 0.4572, 0.2418, 0.846], ["O", 0.0903, 0.2231, 0.6934], ["Al", 0.4004, 0.588, 0.8733], ["O", 0.9663, 0.7246, 0.8654], ["Sn", 0.726, 0.4414, 0.7787], ["Al", 0.5456, 0.0818, 0.7256], ["N", 0.7125, 0.4666, 0.6906], ["Al", 0.1337, 0.2062, 0.7711], ["N", 0.2746, 0.3976, 0.7654], ["N", 0.9202, 0.4541, 0.7755], ["O", 0.9018, 0.3447, 0.6914], ["Al", 0.5159, 0.7049, 0.6592], ["O", 0.1432, 0.3415, 0.644], ["Al", 0.1608, 0.4935, 0.9429], ["Al", 0.6533, 0.1013, 0.8754], ["Al", 0.468, 0.6923, 0.9292], ["O", 0.7189, 0.2698, 0.8587], ["O", 0.9873, 0.5063, 0.8457], ["Al", 0.3509, 0.9336, 0.7637], ["O", 0.6822, 0.1323, 0.7524], ["N", 0.6834, 0.8527, 0.6473], ["O", 0.4744, 0.0246, 0.8693], ["Al", 0.1416, 0.8214, 0.7159], ["Al", 0.7966, 0.6128, 0.7145], ["N", 0.4838, 0.7697, 0.892], ["Al", 0.6476, 0.6954, 0.7474], ["Al", 0.0837, 0.9906, 0.8086], ["N", 0.3322, 0.6642, 0.6459], ["O", 0.0752, 0.2924, 0.803], ["O", 0.9438, 0.5224, 0.6473], ["O", 0.857, 0.7271, 0.6483], ["Al", 0.3818, 0.854, 0.8829], ["O", 0.2525, 0.7783, 0.6958], ["N", 0.8039, 0.1007, 0.8038], ["O", 0.958, 0.2543, 0.8629], ["Al", 0.018, 0.8349, 0.9436], ["Al", 0.6443, 0.8189, 0.8687], ["Al", 0.7996, 0.3922, 0.6714], ["O", 0.218, 0.2418, 0.8642], ["N", 0.245, 0.518, 0.7028], ["Al", 0.6898, 0.6537, 0.9492], ["Al", 0.0052, 0.1779, 0.6596], ["Al", 0.8973, 0.3742, 0.87], ["O", 0.9949, 0.0188, 0.7796], ["O", 0.8531, 0.7241, 0.9651], ["Al", 0.5176, 0.4306, 0.9197], ["N", 0.3196, 0.6733, 0.9535], ["O", 0.0349, 0.809, 0.8105], ["Al", 0.8493, 0.879, 0.6649], ["Al", 0.9269, 0.2773, 0.7841], ["O", 0.6695, 0.0691, 0.6998], ["O", 0.525, 0.3654, 0.7606], ["O", 0.1458, 0.4481, 0.9075], ["O", 0.721, 0.9978, 0.8601], ["Al", 0.9005, 0.8062, 0.8418], ["N", 0.4683, 0.5169, 0.6552], ["Sn", 0.0484, 0.3617, 0.7161], ["N", 0.9715, 0.2172, 0.7483], ["O", 0.866, 0.3685, 0.9087], ["Al", 0.1698, 0.9984, 0.6591], ["O", 0.2366, 0.1504, 0.8022], ["O", 0.3357, 0.1413, 0.6471], ["N", 0.6976, 0.871, 0.7595], ["O", 0.7705, 0.7698, 0.8718], ["O", 0.5351, 0.6698, 0.8452], ["N", 0.02, 0.0222, 0.6471], ["O", 0.6431, 0.245, 0.8008], ["Al", 0.3977, 0.2294, 0.7324], ["Al", 0.4071, 0.1404, 0.8784], ["O", 0.2293, 0.015, 0.8716], ["Al", 0.4921, 0.1516, 0.663], ["O", 0.4216, 0.1019, 0.7508], ["Al", 0.9854, 0.6882, 0.6618], ["Al", 0.2749, 0.4876, 0.6635], ["Al", 0.8643, 0.7165, 0.8964], ["Sn", 0.0239, 0.154, 0.9436], ["Al", 0.6295, 0.3209, 0.8335], ["Al", 0.817, 0.9439, 0.7901], ["Al", 0.0925, 0.0563, 0.8796], ["Al", 0.0743, 0.0717, 0.7123], ["O", 0.2293, 0.7636, 0.8622], ["O", 0.033, 0.9982, 0.9631], ["O", 0.5419, 0.4928, 0.9591], ["N", 0.7008, 0.3232, 0.955], ["O", 0.6533, 0.2852, 0.6468], ["O", 0.6527, 0.0939, 0.9122], ["Al", 0.3392, 0.4727, 0.7303], ["O", 0.0125, 0.4945, 0.9597], ["Al", 0.3762, 0.7398, 0.714]]}, "definitions": "The barrier for holes is the channel's valence edge less the insulator's, and that for electrons is the insulator's conduction edge less the channel's. By our own rule, the glass's valence edge passes over one filled level for every 20 anions, which in oxides usually puts it 0.2 to 0.7 eV under the highest, and with nitrogen can put it further. Its conduction edge passes over up to as many empty levels that are spread over fewer than ten atoms.", "run_times": ["r²SCAN and HSE06 on the channel's crystal (4 atoms): 11 s on 16 vCPUs (Intel Xeon).", "melt, quench and vibrations of the glass with PET-MAD, 6 runs (122 atoms): 2,709 to 3,276 s each on 4 vCPUs (AMD EPYC).", "r²SCAN relaxation of the glass in the DFT code, with no result: 1,036 s on 16 vCPUs (AMD EPYC).", "r²SCAN relaxation of the glass in the DFT code, 5 runs (122 atoms): 133 to 293 s each on 16 vCPUs (AMD EPYC, Intel Xeon).", "levels of the glass in the DFT code, once with HSE06 and twice with dielectric-dependent PBE0, 5 runs (122 atoms): 139 to 226 s each on 16 vCPUs (AMD EPYC).", "melt and quench of the insulator on the channel with PET-MAD, 10 runs (312 atoms): 953 to 3,172 s each on 16 vCPUs (AMD EPYC, Intel Xeon).", "r²SCAN relaxation of the stack in the DFT code, 10 runs (402 atoms): 308 to 864 s each on 16 vCPUs (AMD EPYC, Intel Xeon)."]}